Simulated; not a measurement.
{"material": "IrO₂ on ZnTe(110)", "family": "semiconductors under one contact", "design": {"semiconductor": "ZnTe", "face": "(110)", "contact": "IrO2"}, "name": "IrO₂ on ZnTe(110)", "semiconductor": "ZnTe", "semiconductor_face": "(110)", "contact": "IrO2", "contact_structure": "rutile type", "contact_space_group": "P4_2/mnm", "spin": "none, so any magnetic order is left out", "terminating_element": null, "segregated_element": null, "method": "Periodic cells of alternating semiconductor and contact, each with two interfaces and its own orientation of the contact, which takes the strain. The learned potential PET-MAD chose each cell's endings and arrangement. Our DFT code then relaxed all but the semiconductor's middle in r²SCAN (PAW, 480 eV). A barrier joins r²SCAN's Fermi level to the bulk's HSE06 band edges through the electrostatic potential in that middle, with spin–orbit coupling in the valence edge. It and the interface energy are means of the cell's two interfaces. The interface energy is against the bulk semiconductor and the strained contact, whose strain energy is the learned potential's, at the chemical potentials given, which are in the middle of any range that is left free, and against the pure element for any added atoms. That with no reservoir has each cell at the potentials that favour it least, of those that the two crystals allow. A relaxation has settled once its forces are under 0.12 eV/Å and the next step promises under 0.03 eV, or once they are under 0.35 eV/Å and two steps have gained under 0.03 eV.", "check_against_measurements": {"summary": "The calculated electron barriers were compared with 84 published values, for cleanly laid metals and a few silicides on 16 semiconductors, and their difference between two semiconductors under one contact was 0.42 eV off (root mean square), or 0.38 eV without two partly finished cases. Diamond, SiC, GaN and ZnO were then set aside, as their barriers had been 0.6 to 1.2 eV off in separate checks of changing the contact, and on the other eleven it was 0.30 eV off, against 0.58 eV for predicting none, with barriers that were 0.16 eV too low on average, and nearly 0.4 eV on ZnS, ZnTe and CdTe. The difference between two contacts on one III–V crystal was worse than predicting none, and so was that between two nitrides or other such compounds on Si or Ge. On Ge, counting a later comparison, six of the seven contacts that were calculated under 0.35 eV measure 0.49 to 0.60. The ordered alloys, InAs, GaSb, AlSb, AlP, BP, BAs, BeTe, CdSe, the polar faces of CdS, compound contacts on any of these but Si and Ge, hole barriers, interface energies and the effect of changing the face are unchecked.", "properties": {"electron barrier": {"bar": "missed, with an error in a change of 0.42 eV, against a bar of 0.40 and 1.50 for predicting no change, once two partly finished cases are counted", "least_change_taken_as_resolved": "0.45 eV"}}, "failed": {"a barrier's change between two contacts on one III–V crystal": "an error in a change of 0.22 eV, against a bar of 0.40 and 0.17 for predicting no change", "a barrier's change between two nitrides or other such compounds on Si or Ge": "an error in a change of 0.36 eV, against a bar of 0.40 and 0.26 for predicting no change"}}, "notes": ["every interface is clean and at 0 K; the search lets the outer 3 to 4 Å of each crystal mix, which for a reactive metal can take up most or all of the contact, as that may be only 11 Å thick", "the search is short and can miss the lowest arrangement, and the barriers have no image lowering or band bending", "the k-mesh is shifted to leave out the zone's centre, so states at a band's very edge aren't sampled; a negative barrier means that the Fermi level lies in the band, and its size is rough", "VASP supplied the band edges' small steps from the k-mesh to the true extrema, and the spin–orbit shift"], "caution": "Some of these results are doubtful; see the notes after them.", "electron_barrier_eV": 1.72, "hole_barrier_eV": 0.24, "hse06_band_gap_eV": 1.96, "interface_energy_J_per_m2": -0.93, "interface_energy_with_no_reservoir_J_per_m2": 0.51, "values_are": "means over the cells", "cells_without_a_result": 0, "barrier_standard_error_eV": 0.25, "barrier_standard_error_is": "from the difference between a cell's two interfaces", "chemical_potentials_against_the_elements_eV": {"Zn": -0.57, "Te": -0.57, "Ir": -1.42, "O": -0.71}, "cells": [{"contact_face": "(100)", "contact_strains_percent": [-3.3, -3.6], "area_angstrom2": 52.9, "formula": "Ir20O51Te22Zn25", "electron_barrier_eV": 1.72, "hole_barrier_eV": 0.24, "interface_energy_J_per_m2": -0.93, "rough_electron_barriers_at_the_semiconductors_upper_and_lower_faces_from_the_field_in_its_middle_eV": [1.97, 1.46], "depth_of_the_deepest_atom_whose_bonding_differs_from_the_bulks_angstrom": 4.6, "k_mesh": [4, 4, 1], "largest_force_eV_per_angstrom": 0.089, "relaxation_settled": true, "thickest_mixed_layer_angstrom": 1.6, "contact_atoms": 71, "contact_atoms_over_3.6_angstrom_from_the_semiconductors": 39, "structure_from_the_learned_potential": {"lattice_angstrom": [[4.324, 6.115, 0.0], [-4.324, 6.115, 0.0], [-0.326, -3.866, 37.928]], "species": ["O", "O", "O", "O", "O", "O", "O", "O", "Ir", "Ir", "Ir", "Ir", "O", "O", "O", "O", "O", "O", "O", "O", "Zn", "Zn", "Te", "Te", "O", "O", "Te", "Te", "Zn", "Zn", "Zn", "Zn", "Te", "Te", "Te", "Te", "Zn", "Zn", "Te", "Te", "Zn", "Zn", "Te", "Te", "Zn", "Zn", "Te", "Te", "Zn", "Zn", "Te", "Te", "Zn", "Zn", "Te", "Te", "Zn", "Zn", "Zn", "Zn", "Te", "Te", "Te", "Te", "Zn", "O", "Zn", "Zn", "Zn", "Zn", "O", "O", "O", "O", "O", "O", "O", "O", "Ir", "Ir", "Ir", "Ir", "O", "O", "O", "O", "O", "O", "O", "O", "Ir", "Ir", "Ir", "Ir", "O", "O", "O", "O", "O", "O", "O", "O", "Ir", "Ir", "Ir", "Ir", "O", "O", "O", "O", "O", "O", "O", "O", "Ir", "Ir", "Ir", "Ir"], "cartesian_positions_angstrom": [[-0.19, 9.224, -16.271], [-0.19, 3.109, -16.27], [4.134, 6.166, -16.266], [-0.19, 6.166, -16.266], [-2.366, 4.636, -15.582], [1.958, 4.637, -15.582], [1.962, 7.697, -15.553], [-2.362, 7.698, -15.554], [1.003, 3.114, -14.736], [1.008, 6.161, -14.735], [-3.315, 6.161, -14.736], [1.003, 9.229, -14.736], [0.025, 4.636, -13.933], [0.025, 10.751, -13.934], [0.113, 7.694, -13.831], [0.114, 1.58, -13.831], [2.022, 9.18, -12.986], [2.022, 3.064, -12.986], [2.068, 6.214, -12.975], [-2.255, 6.215, -12.975], [-1.166, 4.628, -12.445], [3.158, 4.627, -12.445], [1.267, 7.672, -11.932], [-3.057, 7.671, -11.93], [2.782, 7.815, -10.813], [-1.541, 7.814, -10.811], [0.148, 4.652, -9.959], [0.148, 10.766, -9.959], [-1.897, 3.086, -9.497], [-1.897, 9.201, -9.497], [-0.033, 12.194, -7.64], [-0.033, 6.08, -7.64], [2.139, 7.595, -7.477], [-2.185, 7.595, -7.477], [0.0, 10.701, -5.405], [0.0, 4.586, -5.405], [2.162, 3.057, -5.405], [-2.162, 3.057, -5.405], [-2.162, 7.643, -3.243], [2.162, 7.643, -3.243], [-4.324, 6.115, -3.243], [0.0, 6.115, -3.243], [0.0, 10.701, -1.081], [0.0, 4.586, -1.081], [-2.162, 9.172, -1.081], [-2.162, 3.057, -1.081], [-2.162, 7.643, 1.081], [2.162, 7.643, 1.081], [-4.324, 6.115, 1.081], [0.0, 6.115, 1.081], [0.0, 10.701, 3.243], [0.0, 4.586, 3.243], [-2.162, 9.172, 3.243], [-2.162, 3.057, 3.243], [-2.162, 7.643, 5.405], [2.162, 7.643, 5.405], [-4.324, 6.115, 5.405], [0.0, 6.115, 5.405], [2.229, 3.331, 7.296], [2.055, 9.176, 7.548], [-0.066, 4.624, 7.645], [0.036, 10.873, 7.662], [-2.556, 7.91, 9.568], [1.825, 7.84, 9.823], [0.778, 5.298, 10.12], [1.945, 3.699, 10.241], [-0.346, 0.849, 10.986], [-1.454, 3.634, 11.63], [-1.304, 6.891, 11.648], [-1.224, 10.006, 11.752], [-0.3, 5.258, 11.812], [-0.224, 11.54, 12.07], [-0.333, 8.415, 12.22], [-0.308, 2.276, 12.262], [1.659, 6.892, 13.028], [-2.607, 6.89, 13.061], [-2.644, 3.832, 13.073], [1.717, 3.827, 13.112], [0.721, 5.362, 13.752], [-3.606, 5.375, 13.791], [0.721, 8.394, 13.808], [0.734, 2.304, 13.83], [-0.255, 6.879, 14.6], [-0.244, 3.828, 14.617], [-0.245, 9.949, 14.617], [-0.231, 0.777, 14.629], [1.869, 5.367, 15.348], [1.925, 8.413, 15.344], [-2.414, 5.355, 15.352], [-2.389, 8.413, 15.357], [-1.464, 9.95, 16.148], [2.856, 6.889, 16.149], [-1.457, 3.829, 16.149], [-1.453, 6.885, 16.151], [-0.53, 2.297, 16.984], [-0.532, 5.354, 16.987], [-0.526, 8.422, 16.982], [3.785, 5.362, 16.985], [1.627, 3.83, 17.662], [1.623, 6.888, 17.661], [1.629, 9.945, 17.661], [-2.687, 6.886, 17.664], [0.705, 2.299, 18.498], [0.702, 5.357, 18.499], [0.703, 8.418, 18.499], [-3.621, 5.358, 18.496], [-0.222, 3.826, 19.337], [-0.219, 6.887, 19.335], [-0.223, 9.945, 19.336], [-0.218, 0.771, 19.336], [-2.385, 8.416, 20.01], [1.939, 5.357, 20.01], [1.938, 8.415, 20.01], [-2.384, 5.356, 20.007], [-1.458, 9.945, 20.853], [2.869, 6.887, 20.845], [-1.458, 3.83, 20.852], [-1.455, 6.887, 20.845]]}, "structure_relaxed_in_r2scan": {"lattice_angstrom": [[4.324, 6.115, 0.0], [-4.324, 6.115, 0.0], [-0.31, -3.868, 37.936]], "species": ["O", "O", "O", "O", "O", "O", "O", "O", "Ir", "Ir", "Ir", "Ir", "O", "O", "O", "O", "O", "O", "O", "O", "Zn", "Zn", "Te", "Te", "O", "O", "Te", "Te", "Zn", "Zn", "Zn", "Zn", "Te", "Te", "Te", "Te", "Zn", "Zn", "Te", "Te", "Zn", "Zn", "Te", "Te", "Zn", "Zn", "Te", "Te", "Zn", "Zn", "Te", "Te", "Zn", "Zn", "Te", "Te", "Zn", "Zn", "Zn", "Zn", "Te", "Te", "Te", "Te", "Zn", "O", "Zn", "Zn", "Zn", "Zn", "O", "O", "O", "O", "O", "O", "O", "O", "Ir", "Ir", "Ir", "Ir", "O", "O", "O", "O", "O", "O", "O", "O", "Ir", "Ir", "Ir", "Ir", "O", "O", "O", "O", "O", "O", "O", "O", "Ir", "Ir", "Ir", "Ir", "O", "O", "O", "O", "O", "O", "O", "O", "Ir", "Ir", "Ir", "Ir"], "cartesian_positions_angstrom": [[-0.204, 9.225, -16.263], [-0.204, 3.11, -16.26], [4.12, 6.168, -16.255], [-0.204, 6.168, -16.255], [-2.37, 4.639, -15.582], [1.954, 4.639, -15.58], [1.958, 7.698, -15.556], [-2.365, 7.698, -15.555], [1.016, 3.109, -14.741], [1.021, 6.169, -14.74], [-3.302, 6.168, -14.741], [1.017, 9.224, -14.742], [0.05, 4.639, -13.938], [0.051, 10.754, -13.938], [0.118, 7.696, -13.843], [0.119, 1.58, -13.842], [2.045, 9.175, -13.0], [2.044, 3.06, -13.001], [2.091, 6.226, -12.995], [-2.232, 6.226, -12.995], [-1.171, 4.632, -12.464], [3.152, 4.632, -12.464], [1.292, 7.677, -11.953], [-3.032, 7.676, -11.953], [2.789, 7.808, -10.826], [-1.534, 7.808, -10.826], [0.125, 4.638, -9.954], [0.125, 10.753, -9.955], [-1.92, 3.069, -9.499], [-1.92, 9.183, -9.499], [-0.045, 12.186, -7.636], [-0.045, 6.072, -7.636], [2.13, 7.593, -7.476], [-2.194, 7.593, -7.476], [0.0, 10.701, -5.405], [0.0, 4.586, -5.405], [2.162, 3.057, -5.405], [-2.162, 3.057, -5.405], [-2.162, 7.643, -3.243], [2.162, 7.643, -3.243], [-4.324, 6.115, -3.243], [0.0, 6.115, -3.243], [0.0, 10.701, -1.081], [0.0, 4.586, -1.081], [-2.162, 9.172, -1.081], [-2.162, 3.057, -1.081], [-2.162, 7.643, 1.081], [2.162, 7.643, 1.081], [-4.324, 6.115, 1.081], [0.0, 6.115, 1.081], [0.0, 10.701, 3.243], [0.0, 4.586, 3.243], [-2.162, 9.172, 3.243], [-2.162, 3.057, 3.243], [-2.162, 7.643, 5.405], [2.162, 7.643, 5.405], [-4.324, 6.115, 5.405], [0.0, 6.115, 5.405], [2.225, 3.342, 7.277], [2.035, 9.176, 7.535], [-0.079, 4.63, 7.64], [0.03, 10.883, 7.674], [-2.585, 7.913, 9.543], [1.789, 7.869, 9.835], [0.783, 5.291, 10.125], [1.909, 3.67, 10.254], [-0.369, 0.84, 10.984], [-1.46, 3.638, 11.608], [-1.326, 6.882, 11.613], [-1.234, 10.008, 11.746], [-0.312, 5.258, 11.809], [-0.237, 11.535, 12.086], [-0.373, 8.402, 12.249], [-0.308, 2.284, 12.257], [1.655, 6.882, 13.03], [-2.611, 6.89, 13.069], [-2.648, 3.818, 13.067], [1.701, 3.827, 13.108], [0.706, 5.362, 13.761], [-3.607, 5.367, 13.809], [0.712, 8.387, 13.809], [0.725, 2.302, 13.832], [-0.239, 6.88, 14.608], [-0.233, 3.823, 14.614], [-0.232, 9.944, 14.62], [-0.22, 0.774, 14.629], [1.887, 5.364, 15.338], [1.935, 8.414, 15.331], [-2.392, 5.35, 15.341], [-2.381, 8.413, 15.35], [-1.462, 9.944, 16.143], [2.861, 6.887, 16.143], [-1.453, 3.825, 16.144], [-1.447, 6.883, 16.144], [-0.537, 2.293, 16.997], [-0.545, 5.352, 16.998], [-0.536, 8.42, 16.996], [3.776, 5.357, 16.992], [1.626, 3.827, 17.659], [1.623, 6.886, 17.656], [1.631, 9.941, 17.66], [-2.691, 6.886, 17.658], [0.71, 2.298, 18.505], [0.707, 5.356, 18.504], [0.708, 8.415, 18.506], [-3.617, 5.357, 18.501], [-0.208, 3.826, 19.356], [-0.206, 6.886, 19.356], [-0.208, 9.945, 19.356], [-0.207, 0.77, 19.355], [-2.36, 8.414, 20.009], [1.963, 5.358, 20.007], [1.964, 8.413, 20.009], [-2.361, 5.358, 20.004], [-1.452, 9.944, 20.867], [2.877, 6.885, 20.861], [-1.453, 3.829, 20.866], [-1.448, 6.885, 20.86]]}}], "notes_on_the_results": {"notes": ["in its cell the two crystals have mixed, so the interface isn't abrupt: the barrier there is that of the mixed layer found, and not of the contact's own crystal and face, and the interface energy includes the heat of that reaction, as far as this thin cell and short search let it go", "the search could add or remove atoms at the chemical potentials given, as if from a reservoir, and the interface energy includes what that gained; had the two crystals been their only source, with pure elements left over, the same cells would give 0.51 J/m², or less if those elements reacted in turn", "the calculated gap is 0.2 to 0.4 eV narrower than the measured one"]}, "run_times": ["structure search with the learned potential PET-MAD, 6 runs (115 to 191 atoms): 470 to 1,299 s each on 16 vCPUs (AMD EPYC, Intel Xeon).", "r²SCAN relaxation in our DFT code (118 atoms): 98 s on 16 vCPUs (AMD EPYC).", "r²SCAN single point in our DFT code (118 atoms): 438 s on 16 vCPUs (AMD EPYC)."]}